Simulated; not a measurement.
{"formula": "Ag2HgSiTeSe3", "space_group": "Cm", "property": "quasiparticle band gap", "method": {"name": "G₀W₀ from HSE06 with the DFT code's correction for the incomplete basis, without phonons or spin–orbit coupling, but for the values that name the coupling", "program": "The DFT code, with the basis correction from", "known_error": "In our tests on 27 compounds of Ag, G₀W₀ from HSE06 with the basis correction and the self-energy's diagonal alone missed 14 measured band gaps by 0.3 eV on average (by 11% in the median) and by 0.8 at worst, and was too wide in 13 and too narrow in 1. It lay from 0.01 eV above to 1.25 eV above the 13 measured optical gaps, which excitons can lower, and differed from them by 20% in the median. Spin–orbit coupling was included in 1 of those tests."}, "notes": ["For the gap with spin–orbit coupling, each band edge is moved as the coupling moves it in r²SCAN.", "Coordinates of k are in the reciprocal axes of the conventional cell."], "caution": "The crystal's structure or ground state is in some doubt; see the notes after the results.", "structure": {"cell": {"a": 8.509, "b": 8.251, "c": 7.282, "beta": 124.3}, "sites": [["Ag", "4b", 0, 0.2202, 0], ["Hg", "2a", 0.4348, 0, 0.4897], ["Si", "2a", 0.9454, 0, 0.4789], ["Te", "2a", 0.3035, 0, 0.7594], ["Se", "2a", 0.828, 0, 0.6915], ["Se", "4b", 0.3619, 0.2784, 0.2511]], "relaxed_in": "r²SCAN+rVV10", "starting_structure": "a calculated one from the Open Quantum Materials Database"}, "values": {"band_gap_eV": 1.14, "gap_type": "indirect, but nearly direct", "valence_top_at": "near k = (0.83, 0, −0.25)", "conduction_bottom_at": "Γ", "least_direct_gap_eV": 1.2, "least_direct_gap_at": "Γ", "numerical_error_eV": 0.25, "quasiparticle_weight_at_valence_top": 0.78, "quasiparticle_weight_at_conduction_bottom": 0.8, "gap_between_the_same_states_in_HSE06_eV": 0.8, "gap_between_the_same_states_with_bare_exchange_eV": 5.9, "band_gap_with_spin_orbit_eV": 1.14, "least_direct_gap_with_spin_orbit_eV": 1.16}, "ground_state": {"method": "r²SCAN+rVV10", "program": "dft", "energy_above_hull_meV_per_atom": 51, "band_gap_eV": 0.3, "band_gap_with_spin_orbit_eV": 0.29, "magnetic_order": "none"}, "notes_on_the_results": {"notes": ["On 72 k-points, with the screening and the empty bands cut off at 100 eV, G₀W₀'s gap is an unconverged 1.03 eV between the final edge states. Extrapolating the mesh, from 32 and 72 points, changes that by +0.03 eV. The DFT code's own correction for the incomplete basis, taken from two further runs on that finer mesh, one without it and one with it and with the program's own choice of bands and screening cutoff, changes it by +0.09 eV. An edge lies between the mesh's points, where the correction is interpolated. The numerical error is about ±0.25 eV, mostly from the basis. The basis's share of that error isn't measured for this crystal, but is taken as 40% of the correction, and at least 0.25 eV.", "The compact d levels of Ag converge very slowly with the basis in GW, so where they form a band edge, the gap rests on the DFT code's correction for that basis, and may be off by a few tenths of an eV.", "Spin–orbit coupling changes r²SCAN's gap by under 0.02 eV.", "With the coupling, r²SCAN's least direct gap is 0.35 eV. Its bands are taken not to be inverted, since the states on the gap's two sides don't exchange their weights on the elements.", "As is usual, this G₀W₀ takes only the self-energy's diagonal, and linearises the quasiparticle equation. The weights Z are from the runs without the basis correction.", "The DFT code gives the quasiparticle levels and their correction for the basis, and our own scripts extrapolate them in k-points and interpolate them onto a denser mesh of k-points.", "The remaining notes are on the crystal's structure and ground state.", "The crystal's relaxation moved far from the starting structure."]}, "run_times": {"this_property": ["G₀W₀@HSE06 quasiparticle energies with their ground state (8 atoms, 32 k-points, 542 bands, 100 eV screening cutoff): 52 s on 16 vCPUs (AMD EPYC).", "G₀W₀@HSE06 quasiparticle energies with their ground state (8 atoms, 72 k-points, 542 bands, 100 eV screening cutoff): 64 s on 60 vCPUs (Intel Xeon).", "r²SCAN+rVV10 single point with band energies, 2 runs (8 atoms, 120 k-points): 6 s (bands at 30 k-points) and 9 s (bands at 3 k-points) on 16 vCPUs (AMD EPYC).", "G₀W₀@HSE06 quasiparticle energies without the basis correction, with their ground state (8 atoms, 72 k-points, 542 bands, 100 eV screening cutoff): 19 min on 4 vCPUs (Intel Xeon).", "G₀W₀@HSE06 quasiparticle energies with the basis correction, with their ground state (8 atoms, 72 k-points, 343 bands, 100 eV screening cutoff): 22 min on 4 vCPUs (Intel Xeon).", "r²SCAN single point, 2 runs (8 atoms): 6 s (45 k-points) and 19 s (180 k-points) on 4 vCPUs.", "r²SCAN single point with band energies (8 atoms, 120 k-points, bands at 195 k-points): 21 s on 16 vCPUs (AMD EPYC).", "r²SCAN single point with band energies, 3 runs (8 atoms): from 10 s (120 k-points, bands at 3 k-points) to 47 s (120 k-points, bands at 15 k-points) on 4 vCPUs, summing to 72 s.", "r²SCAN+SOC single point with band energies, 2 runs (8 atoms, 75 k-points): 16 s (bands at 8 k-points) and 19 s (with a search for the band edges over many further k-points) on 16 vCPUs (AMD EPYC).", "Together these used 4.4 vCPU-hours."]}}